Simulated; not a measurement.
{"formula": "Y2Rh3PdIn2", "space_group": "P3m1", "property": "Bader charges", "method": {"name": "r²SCAN, with Bader's analysis of the density", "program": "our DFT code", "known_error": "In our tests on over 100 crystals, our DFT code's and VASP's mean charges of an element differed by 0.01 e in the median, and by about 0.3 e at most, in perchlorates, where our DFT code's match a calculation with all the electrons."}, "notes": ["Sites are numbered by element in the order of the structure's list, and are given only where an element's atoms differ by 0.05 e or more.", "A Bader charge is not an oxidation state: in a salt it's usually smaller, and in an alloy it also counts how the atoms share the space.", "Our own script averages the atoms' charges, and gives any maximum of the density on a bond between two like atoms of a non-metal or metalloid to those atoms.", "Electrons between the atoms, as in an electride, count as an atom's unless the density has a maximum there."], "values": {"mean_charges_e": {"Y": 1.73, "Rh": -1.06, "Pd": -0.93, "In": 0.33}, "charges_of_unlike_sites_e": {"In1": 0.3, "In2": 0.35}, "mean_basin_volumes_Å3": {"Y": 15.1, "Rh": 21.8, "Pd": 21.6, "In": 19.6}}, "structure": {"cell": {"a": 4.516, "c": 8.849}, "sites": [["Y", "1a", 0, 0, 0], ["Y", "1b", "1/3", "2/3", 0.4895], ["Rh", "1a", 0, 0, 0.3327], ["Rh", "1a", 0, 0, 0.6592], ["Rh", "1b", "1/3", "2/3", 0.1598], ["Pd", "1b", "1/3", "2/3", 0.8307], ["In", "1c", "2/3", "1/3", 0.2433], ["In", "1c", "2/3", "1/3", 0.7368]], "relaxed_in": "r²SCAN", "starting_structure": "a calculated one from the Open Quantum Materials Database"}, "ground_state": {"method": "r²SCAN", "program": "our DFT code", "energy_above_hull_meV_per_atom": 89, "magnetic_order": "none"}, "run_times": {"this_property": ["Our DFT code, r²SCAN single point with Bader charges (8 atoms, 726 k-points): 25 s on 4 vCPUs (AMD EPYC)."]}}